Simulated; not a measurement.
{"material": "amorphous Si₆₉P₁₇Ca₁₄ oxide", "nominal_atomic_percent": {"Ca": 4.75, "O": 66.04, "P": 5.77, "Si": 23.43}, "how_its_cells_were_made": "The learned potential PET-MAD-S 1.6 cooled 6 melts of about 102 atoms (starting temperature 4200 to 4500 K) at 92 to 99 K/ps, with its pressure corrected to DFT's, to 45% of their starting temperature, and then to 300 K in a few ps. VASP, in r²SCAN+rVV10 without spin, then relaxed each glass's atoms and volume at 0 K. Springs kept the hot anions from pairing. So fast a quench leaves more disorder than a real glass has, and the composition may really crystallise or unmix.", "cell": "Number 1 of 6. One cell's values scatter about the glass's.", "atoms_in_the_cell": {"Ca": 5, "O": 66, "P": 6, "Si": 23}, "structure": {"method": "A learned potential's quench, last relaxed in r²SCAN+rVV10 by our DFT code.", "cubic_cell_side_angstrom": 11.376, "positions_angstrom": {"Ca": [[4.54, 10.69, 10.7], [11.08, 7.61, 4.26], [10.65, 0.05, 5.68], [10.38, 4.79, 6.21], [2.4, 7.78, 6.43]], "O": [[2.99, 6.14, 3.74], [3.29, 4.62, 1.65], [0.96, 11.16, 1.75], [9.59, 10.31, 10.2], [1.01, 5.77, 5.3], [1.39, 0.34, 6.22], [1.31, 7.45, 10.84], [5.13, 3.0, 7.81], [8.47, 7.88, 10.4], [3.68, 6.7, 10.32], [9.43, 9.68, 6.36], [4.27, 2.36, 2.7], [2.19, 7.54, 8.54], [5.69, 0.08, 2.98], [4.5, 5.68, 7.97], [8.3, 0.73, 8.13], [0.28, 8.58, 1.71], [1.93, 2.28, 1.55], [10.99, 9.97, 3.78], [5.82, 7.2, 2.28], [6.59, 2.37, 9.83], [7.07, 2.99, 0.74], [10.04, 5.78, 3.53], [3.46, 0.14, 1.52], [3.12, 9.82, 6.44], [0.36, 3.56, 10.48], [4.52, 9.09, 3.27], [3.49, 7.46, 1.61], [7.65, 9.58, 8.6], [0.12, 4.53, 7.98], [5.76, 10.54, 5.32], [9.9, 10.55, 1.38], [5.87, 4.64, 6.08], [7.09, 9.15, 3.48], [4.82, 4.3, 10.12], [0.3, 8.63, 6.39], [8.49, 4.39, 4.96], [2.19, 3.67, 3.83], [5.21, 9.17, 0.84], [5.54, 1.1, 0.63], [6.2, 1.83, 5.8], [8.1, 4.52, 2.51], [9.63, 3.48, 0.55], [10.03, 2.09, 6.69], [10.39, 6.68, 0.37], [10.07, 8.4, 8.4], [6.64, 11.37, 10.18], [3.06, 9.14, 10.34], [1.22, 6.22, 1.76], [8.02, 5.52, 0.14], [3.98, 1.78, 9.78], [2.74, 11.37, 8.35], [8.35, 7.7, 1.64], [7.7, 6.54, 3.93], [3.38, 4.71, 5.95], [9.75, 7.14, 6.2], [5.82, 11.34, 7.74], [4.64, 6.89, 5.82], [8.3, 0.87, 0.34], [1.58, 2.32, 8.62], [9.48, 2.7, 9.34], [10.72, 1.18, 11.1], [2.39, 4.67, 9.29], [7.77, 3.26, 7.42], [3.84, 0.8, 6.23], [2.02, 0.61, 10.78]], "P": [[10.2, 8.47, 6.81], [8.65, 5.26, 3.77], [4.64, 5.54, 6.42], [2.68, 11.21, 6.75], [2.56, 7.8, 9.95], [4.76, 8.28, 1.93]], "Si": [[6.34, 3.17, 6.73], [4.77, 0.98, 2.02], [8.95, 9.05, 9.4], [2.29, 5.03, 4.74], [8.19, 4.09, 0.94], [6.91, 1.54, 11.22], [8.79, 6.93, 0.27], [2.0, 0.73, 1.03], [7.15, 11.13, 8.67], [10.37, 2.74, 10.69], [3.81, 5.34, 9.42], [5.79, 10.07, 3.79], [2.91, 3.22, 2.43], [9.62, 0.02, 0.04], [8.98, 2.19, 7.86], [2.49, 1.26, 9.36], [11.21, 10.1, 2.22], [5.43, 0.45, 6.25], [1.03, 3.84, 9.01], [0.43, 7.26, 0.8], [7.3, 7.67, 2.85], [5.14, 2.87, 9.41], [2.78, 6.07, 2.15]]}}, "density": {"method": "The volume that VASP's r²SCAN+rVV10 gave after the learned potential's quench.", "known_error": "It was 4% from the measured density (root mean square) in 45 oxide glasses and dense films.", "g_per_cm3": 2.36}, "thermal_conductivity": {"method": "Calculated by the harmonic theory of Allen and Feldman, in r²SCAN+rVV10 without spin, by our plane-wave PAW DFT code. That relaxed the cell's atoms again at its volume, to 0.003 eV/Å, and found its force constants by perturbation theory, at 500 eV and Γ. They were interpolated to 4×4×4 wavevectors, with the long-ranged forces of the Born charges. A mode's diffusivity sums its couplings to the others by the heat flux, and we gave that sum's delta function a Gaussian's standard deviation of 1.5 meV, which is four spacings of the lower half of the modes. The modes have Bose–Einstein statistics, and the structure is frozen at every temperature. Anharmonicity, the long free paths of sound waves, any electrons' heat and a film's interfaces are left out.", "known_error": "It usually reads low, and it failed its check on films. For about 55 bulk oxide glasses at room temperature, it gave a median 0.8 of the measured value, and 0.65 to 1.1 for eight in ten. About a quarter of those were measured as diffusivities, which we multiplied by our own heat capacities. For 19 oxide and nitride films the median was 0.8 too, but that range was 0.5 to 1.6, and it predicted the changes between one laboratory's films no better than assuming none. In–Zn and In–Ga–Zn oxides read 0.45 to 0.75, and no oxide of Hf or Zr could be checked. Other temperatures are nearly unchecked, and the cold values can be much lower still, as Si₃N₄'s was at 100 K.", "cautions": ["Some of these results are doubtful; see the notes after them."], "at_300_k_w_per_m_k": 0.774, "along_x_y_and_z_at_300_k_w_per_m_k": [0.733, 0.892, 0.698], "by_temperature_w_per_m_k": {"100 K": 0.423, "150 K": 0.561, "200 K": 0.655, "250 K": 0.723, "300 K": 0.774, "400 K": 0.847, "500 K": 0.893, "600 K": 0.924}, "notes_on_the_results": {"cautions": ["In this cell, some interpolated modes away from Γ are imaginary, and are left out."]}}, "dielectric_response": {"method": "Perturbation theory in r²SCAN+rVV10 by our DFT code, on a shifted 2×2×2 mesh, with the ions' part from the harmonic modes at Γ. One soft mode can dominate that part in a cell.", "known_error": "These weren't themselves checked against measurements. In 356 oxide cells both constants were a median 2% above those of a method in VASP, whose static constant erred by about 25% against measured oxides. That one was 1.6 to 1.8 times too high for five of nine films with much La or Zr, and only 0.4 to 0.6 of the four highest measured constants, those of Nb₂O₅, SrTa₂O₆, LaLuO₃ and a bismuth borate.", "electronic_dielectric_constant": 2.25, "static_dielectric_constant": 5.01, "mean_born_charges_e": {"Ca": 2.35, "O": -1.61, "P": 3.39, "Si": 3.23}}, "run_times": ["r²SCAN+rVV10 relaxation, perturbation theory with a field and Allen–Feldman sums in our DFT code (100 atoms): 438 s on 16 vCPUs (AMD EPYC)."]}